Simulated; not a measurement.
{"formula": "MgSc2VO6", "space_group": "P1", "property": "a calculation that gave no result", "of": {"calculation": "magnetocrystalline anisotropy", "settings": {"functional": "r2SCAN", "self-consistent": false}}, "method": {"name": "magnetocrystalline anisotropy, for the crystal as relaxed in r²SCAN+U (U = 1 eV on V)", "program": "dft"}, "notes": ["The remaining notes are on the crystal's structure and ground state.", "r²SCAN+U can choose the wrong magnetic order, or give one to a crystal that really has none.", "A U can give moments to a compound with one d electron that really has none, as it does the metal SrVO₃, and VO₂, whose ions really pair."], "structure": {"cell": {"a": 5.155, "b": 5.207, "c": 5.49, "alpha": 90.91, "beta": 117.41, "gamma": 119.74}, "sites": [["Mg", "1a", 0, 0, 0], ["Sc", "1a", 0.5709, 0.2808, 0.8585], ["Sc", "1a", 0.5779, 0.7922, 0.3577], ["V", "1a", 0.9871, 0.4905, 0.48], ["O", "1a", 0.0852, 0.2147, 0.6775], ["O", "1a", 0.0848, 0.3888, 0.1969], ["O", "1a", 0.472, 0.8614, 0.6815], ["O", "1a", 0.4968, 0.106, 0.1851], ["O", "1a", 0.8098, 0.6931, 0.1898], ["O", "1a", 0.8282, 0.5911, 0.6726]], "relaxed_in": "r²SCAN+U (U = 1 eV on V)", "starting_structure": "a calculated one from the Alexandria database"}, "ground_state": {"method": "r²SCAN+U", "program": "dft", "energy_above_hull_meV_per_atom": 49, "magnetic_order": "ferromagnetic"}, "notes_on_the_results": {"notes": ["The anisotropy is not settled, since second variation couldn't be solved, and self-consistent runs alone aren't made for an order of so low a symmetry. The finest k-mesh has 150 points, with a smearing of 0.05 eV."]}, "run_times": {"this_calculation": ["r²SCAN single point with force-theorem magnetic anisotropy, stopped by an error (10 atoms, 100 k-points, spin-polarised): 28 s on 16 vCPUs (AMD EPYC).", "r²SCAN single point (10 atoms, 100 k-points, spin-polarised): 52 s on 4 vCPUs (AMD EPYC).", "r²SCAN single point (10 atoms, 150 k-points, spin-polarised): 21 s on 16 vCPUs (AMD EPYC).", "pymatgen, Ewald sums of magnetic dipoles: 1 s on 4 vCPUs (AMD EPYC).", "Together these used 17 vCPU-minutes."]}}